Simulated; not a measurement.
{"formula": "La4Cu4O4SeS3", "space_group": "P4mm", "property": "lattice thermal conductivity", "of": {"temperature_K": 300}, "method": {"name": "the phonons' Boltzmann equation with three-phonon, four-phonon and isotope scattering, and wave-like tunnelling between branches, on forces from r²SCAN", "program": "The DFT code, phono3py 4.13 and FourPhonon 1.3, with our own scripts for the force constants", "known_error": "In our tests near 300 K, some in PBEsol, crystals that were too anharmonic for this method or had imaginary modes came out at 0.3 to 4 times the measured value."}, "notes": ["Se and S are ordered here on sites with like surroundings, over which a real sample may mix them at random. The conductivity is the ordered model's. Scattering by disorder is left out, so the disordered alloy's may be several times lower, above all where it mixes unlike masses.", "An element's sites are numbered in the order in which the structure lists them.", "Wavevectors q are in the reciprocal axes of the conventional cell.", "The remaining notes are on the crystal's structure and ground state.", "r²SCAN binds monovalent Cu in oxides too weakly against divalent Cu and the metal, by about 0.1 eV for each Cu atom in our test against measurement. So it makes Cu₂O unstable against CuO and Cu, though the real one is stable.", "r²SCAN puts Cu's and Ag's filled d levels too high, so such a compound's gap is typically 0.6 to 1.1 eV too narrow, and can close."], "caution": "Some of these results are doubtful; see the notes after them.", "values": {"conductivity_W_per_m_K": null}, "structure": {"cell": {"a": 5.662, "c": 8.597}, "sites": [["La", "1a", 0, 0, -0.0023], ["La", "1b", 0.5, 0.5, 0], ["La", "2c", 0.5, 0, 0.2916], ["Cu", "4d", 0.263, 0.263, 0.6541], ["O", "4d", 0.2499, 0.2499, 0.1451], ["Se", "1a", 0, 0, 0.4892], ["S", "1b", 0.5, 0.5, 0.4838], ["S", "2c", 0.5, 0, 0.8068]], "relaxed_in": "r²SCAN", "starting_structure": "a calculated one from the Materials Project"}, "ground_state": {"method": "r²SCAN", "program": "dft", "energy_above_hull_meV_per_atom": 1, "magnetic_order": "none"}, "notes_on_the_results": {"notes": ["The conductivity isn't settled, since at 300 K the calculated widths of its phonons are on average 9.3% of their frequencies, and we trust this perturbation theory only up to 8%. Without four-phonon scattering, whose calculated rates are unsure once they are so high, the mean width would be 6.0%. The fitted force constants give no imaginary phonon.", "The solution itself came to 2.42 W/(m K), as a mean over directions. That and the figures below may be far off, and count as no values. In our tests, crystals that were too anharmonic mostly came out at 0.4 to 0.9 times their measured conductivities, but CuI at 4 times. The force constants were fitted to the forces in 86 randomly displaced supercells, with Born charges found by perturbation theory with r²SCAN.", "By direction, the solution came to 3.12 W/(m K) in the plane of a and b, and 1.03 along c.", "The heat capacity is 2.18 MJ/(m³ K). In displacements as large as classical thermal motion's, the cubic forces are 17% of the harmonic ones. The strongest bonds set that figure, which says little of a loosely held atom. Over all the modes, most of which carry little heat, the phonons' widths are on average 9.3% of their frequencies, and would be 6.0% without four-phonon scattering. Four-phonon collisions make 12% of the scattering of those that carry the heat.", "Half of the heat is carried by phonons below 127 cm⁻¹, and nine tenths below 404, in a spectrum that reaches 554. Half is carried by free paths of over 5.4 nm, in modes that hold 2.6% of the heat capacity. Half is carried by phonons that are faster than 3.1 km/s, and half by those that live longer than 1.5 ps. These medians follow whichever modes still carry the heat, so more scattering can raise them. Those figures are of the mean over directions. In the worst one, half of the heat is carried by modes that hold 0.11% of the heat capacity, and the carriers' velocities have a median component that way of 2.3 km/s, and their lifetimes a median of 11 ps. In the best, those are 1.8%, 2.7 km/s and 1.3 ps.", "By frequency, in steps of 50 cm⁻¹ from zero, the shares of the heat are 35, 6, 10, 3, 0, 1, 15, 19, 6 and 3%, with 2% above 500. By branch, counted from the lowest at each wavevector, the first 6 carry 11, 11, 16, 0, 1 and 0%, and the other 42 together 60%.", "These are the 8 modes with the largest shares of the heat on this mesh of 405 wavevectors, each with its number of equivalent wavevectors, its frequency, speed and lifetime, and their joint share: branch 3 at q = (1/9, 0, 0), ×4, 32 cm⁻¹, 4.5 km/s, 25 ps, 5.8%; branch 3 at q = (0, 0, 1/5), ×2, 32 cm⁻¹, 4.0 km/s, 35 ps, 4.2%; branch 3 at q = (1/9, 0, 1/5), ×8, 44 cm⁻¹, 3.9 km/s, 8.5 ps, 3.0%; branch 1 at q = (1/9, 0, 1/5), ×8, 23 cm⁻¹, 2.1 km/s, 27 ps, 2.7%; branch 2 at q = (1/9, 0, 0), ×4, 20 cm⁻¹, 3.0 km/s, 20 ps, 2.2%; branch 43 at q = (1/9, 0, 1/5), ×8, 362 cm⁻¹, 10 km/s, 1.5 ps, 2.0%; branch 2 at q = (1/9, 0, 1/5), ×8, 27 cm⁻¹, 2.6 km/s, 11 ps, 1.6%; branch 3 at q = (1/9, 1/9, 0), ×4, 47 cm⁻¹, 4.3 km/s, 6.6 ps, 1.3%. The modes nearest Γ also stand for the longer waves that the mesh misses, so their shares, and those of the lowest frequencies, depend on the mesh.", "It would be 17% higher without four-phonon scattering, the same with one isotope of each element, and 2% lower by relaxation times, which treat every collision as resisting the flow. Tunnelling between modes gives 12% of it, or 0.29 W/(m K), which is left out of the shares of the heat above. Our own correction for the longest sound waves, which phono3py's mesh samples poorly, gives 9% of the conductivity. In grains of 100 nm, whose walls scatter every phonon, it is 2.09 W/(m K), or 86% as much. That includes 0.29 W/(m K) of tunnelling, which was calculated again with the walls' scattering added to the modes' widths. Of the heat in those grains, tunnelling aside, half is carried below 312 cm⁻¹ and nine tenths below 409, and the lowest three branches carry 29%. With tunnelling, the conductivity within such a grain is 2.79 W/(m K) along a, 2.79 along b and 0.71 along c. Tunnelling isn't calculated again for the mean values without four-phonon scattering and with one isotope of each element, but is held at 0.29 W/(m K).", "By the fitted force constants, the lowest optical mode at Γ is 62 cm⁻¹, moving the atoms mostly perpendicular to c, with 60% of its kinetic energy on Cu and 33% on La (16% on La3); and the lowest mode of the waves that double the cell, at Z, is 38 cm⁻¹, moving the atoms mostly perpendicular to c, with 82% of its kinetic energy on La (41% on La3 and 21% on La2). Under 40 cm⁻¹ the fit can be off by tens of cm⁻¹, and can hide a weak instability. A mode can be low because its atoms are heavy, so these shares needn't show which atom is held most loosely.", "At 300 K its phonons are strongly damped. Heat then also shifts their frequencies, which is left out, and can change the value by a third or more.", "A separate calculation of its harmonic spectrum, by frozen waves, found no imaginary mode at its own wavevectors."]}, "run_times": {"this_property": ["Drawing of randomly displaced supercells: 2 s on 4 vCPUs (Intel Xeon).", "r²SCAN single point, 88 runs: from 13 s (64 atoms, 4 k-points) to 50 s (80 atoms, 12 k-points) on 16 vCPUs (AMD EPYC), summing to 35 min.", "r²SCAN single point, 2 runs (48 atoms, 6 k-points): 34 to 35 s each on 4 vCPUs (AMD EPYC).", "r²SCAN DFPT permittivity and Born charges with their ground state (16 atoms, 64 k-points, further k-points of its own for the field's response): 30 s on 16 vCPUs (AMD EPYC).", "phono3py and FourPhonon, phonon Boltzmann transport with three-phonon scattering and randomly sampled four-phonon processes, after a fit of force constants to given forces (16 atoms, 405 three-phonon q-points): 2.6 min on 16 vCPUs (AMD EPYC).", "Together these used 10 vCPU-hours."]}}